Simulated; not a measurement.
{"formula": "BiScO3", "space_group": "C2/c", "property": "Bader charges", "method": {"name": "r²SCAN, with Bader's analysis of the density", "program": "our DFT code", "known_error": "In our tests on over 100 crystals, our DFT code's and VASP's mean charges of an element differed by 0.01 e in the median, and by about 0.3 e at most, in perchlorates, where our DFT code's match a calculation with all the electrons."}, "notes": ["A Bader charge is not an oxidation state: in a salt it's usually smaller, and in an alloy it also counts how the atoms share the space.", "Our own script averages the atoms' charges, and gives any maximum of the density on a bond between two like atoms of a non-metal or metalloid to those atoms.", "The values leave out spin–orbit coupling.", "The remaining notes are on the crystal's structure and ground state.", "With spin–orbit coupling a gap in r²SCAN is usually too narrow, so it needn't be nearer the real one than the gap without."], "structure": {"cell": {"a": 9.889, "b": 5.833, "c": 10.063, "beta": 108.47}, "sites": [["Bi", "8f", 0.1354, 0.1826, 0.6337], ["Sc", "4c", 0.25, 0.25, 0], ["Sc", "4e", 0, 0.2479, 0.25], ["O", "8f", 0.0809, 0.182, 0.082], ["O", "8f", 0.1474, 0.0317, 0.8344], ["O", "8f", 0.1602, 0.4642, 0.3673]], "relaxed_in": "r²SCAN", "starting_structure": "a calculated one from the Materials Project"}, "values": {"mean_charges_e": {"Bi": 1.88, "Sc": 2.11, "O": -1.33}, "mean_basin_volumes_Å3": {"Bi": 19.3, "Sc": 8.4, "O": 13.7}}, "ground_state": {"method": "r²SCAN", "program": "our DFT code", "energy_above_hull_meV_per_atom": 25, "magnetic_order": "none"}, "notes_on_the_results": {"notes": ["The remaining notes are on the crystal's structure and ground state.", "The crystal's relaxation began in space group Cc with 20 atoms in the primitive cell, and ended within 0.03 Å of the higher symmetry of space group C2/c.", "Without spin–orbit coupling, a wide gap in r²SCAN of an oxide of Bi is typically within about 10% of the measured edge of absorption."]}, "run_times": {"this_property": ["Our DFT code, r²SCAN single point with Bader charges (20 atoms, 192 k-points): 19 s on 16 vCPUs (Intel Xeon)."]}}